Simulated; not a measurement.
{"formula": "Ba2ScNbO6", "space_group": "Fm-3m", "property": "Seebeck coefficient against doping and temperature", "of": {"carriers": "electrons"}, "method": {"name": "Boltzmann equation at a constant relaxation time, on HSE06's bands with spin–orbit coupling, as our own script fitted them to its levels and r²SCAN's", "program": "The DFT code and BoltzTraP2 26.3.1", "known_error": "In our only tests with gaps over 1 eV in r²SCAN, on three oxides and TiCoSb, whose gaps reach 2.2 eV, it fell short of all 14 measured coefficients, typically by a third."}, "notes": ["BoltzTraP2 interpolated the bands from 97 k-points that symmetry leaves distinct, and misses further points near the edges by about 1 meV.", "Each mass is that of one parabolic band with as many electrons and the same conductivity or Seebeck coefficient.", "While one sign of carrier conducts, the coefficient depends on how the relaxation time changes with energy, and not on its length. The second set of values has scattering in proportion to the density of states, which in doped crystals missed measurements by more, nearly always falling short, and sometimes had the wrong sign.", "Doping only moves the Fermi level in the static crystal's bands, which is crude at 10²¹ per cm³. Phonon drag and polarons are left out, and whether the crystal can be so doped or so heated isn't calculated.", "The remaining notes are on the crystal's structure and ground state.", "In a wide-gap oxide of Ti, V, Nb, Ta, Mo or W, the gap in r²SCAN is typically 0 to 15% below the measured edge of absorption, by our tests."], "caution": "Some of these results are doubtful; see the notes after them.", "structure": {"cell": {"a": 8.238}, "sites": [["Ba", "8c", 0.25, 0.25, 0.25], ["Sc", "4a", 0, 0, 0], ["Nb", "4b", 0.5, 0.5, 0.5], ["O", "24e", 0.2571, 0, 0]], "relaxed_in": "r²SCAN", "starting_structure": "a calculated one from the Materials Project"}, "values": {"net_doping_per_cm3": [1e+18, 1e+19, 1e+20, 1e+21], "seebeck_coefficient_microvolt_per_K": {"300 K": [-614, -417, -231, -84], "600 K": [-714, -515, -320, -138], "900 K": [-761, -562, -365, -174]}, "seebeck_coefficient_with_scattering_by_density_of_states_microvolt_per_K": {"300 K": [-523, -328, -158, -62], "600 K": [-649, -452, -262, -112], "900 K": [-715, -517, -322, -149]}, "conductivity_over_relaxation_time_1e18_per_ohm_m_s": {"300 K": [0.038, 0.38, 3.8, 37], "600 K": [0.037, 0.37, 3.7, 36], "900 K": [0.036, 0.36, 3.6, 35]}, "fermi_level_above_the_conduction_band_bottom_eV": {"300 K": [-0.11, -0.05, 0.02, 0.14], "600 K": [-0.28, -0.16, -0.04, 0.12], "900 K": [-0.48, -0.3, -0.12, 0.1]}, "conductivity_mass_in_electron_masses": {"300 K": [0.74, 0.74, 0.74, 0.76], "600 K": [0.76, 0.76, 0.76, 0.78], "900 K": [0.78, 0.78, 0.78, 0.8]}, "seebeck_mass_in_electron_masses": {"300 K": [2.5, 2.6, 2.7, 2.9], "600 K": [2.8, 2.8, 2.8, 2.7], "900 K": [2.6, 2.6, 2.6, 2.5]}, "highest_power_factor_over_relaxation_time_1e10_W_per_m_K2_s": {"300 K": 29, "600 K": 69, "900 K": 110}, "doping_at_that_power_factor_per_cm3": {"300 K": 5e+20, "600 K": 8e+20, "900 K": 1e+21}, "seebeck_coefficient_at_that_power_factor_microvolt_per_K": {"300 K": -118, "600 K": -152, "900 K": -174}, "gap_of_these_bands_eV": 4.2}, "ground_state": {"method": "r²SCAN", "program": "dft", "energy_above_hull_meV_per_atom": 0, "magnetic_order": "none"}, "notes_on_the_results": {"notes": ["The bands are r²SCAN's, corrected by a fit to HSE06's own levels at 52 k-points. Near the edges the fit misses a point that is left out of it by about 1 meV, on average.", "The bands have a gap of 4.20 eV, against a gap of 3.19 eV in r²SCAN with spin–orbit coupling.", "Within 0.3 eV of their bottom, the conduction bands have minima at Γ (one valley, shared by 2 bands) and at Γ (one valley, 0.06 eV higher).", "The highest power factor is sought among the dopings of 10¹⁷ to 10²¹ per cm³ that give the coefficient the carriers' own sign, and leave the Fermi level within 0.5 eV of the gap. At 900 K it is still rising at one of those limits."]}, "run_times": {"this_property": ["r²SCAN+SOC single point with band energies, 2 runs (10 atoms, 4×4×4 k-mesh): 11 s (bands at 4 k-points) and 18 s (bands at 20 k-points) on 4 vCPUs (AMD EPYC).", "r²SCAN+SOC single point with band energies, 2 runs (10 atoms, 4×4×4 k-mesh): 8 s (bands at 59 k-points) and 10 s (bands at 38 k-points) on 16 vCPUs (AMD EPYC).", "Gaussian-process model of a hybrid's correction to the bands, 3 runs: 1 to 2 s each on 4 vCPUs (AMD EPYC), summing to 5 s.", "HSE06+SOC single point with band energies, 2 runs (10 atoms, 3×3×3 k-mesh, light settings): 35 s (bands at 20 k-points) and 56 s (bands at 28 k-points) on 16 vCPUs (AMD EPYC).", "BoltzTraP2, band interpolation and Boltzmann transport (10 atoms, 12 bands, 97 irreducible k-points): 10 s on 4 vCPUs (AMD EPYC).", "BoltzTraP2, band interpolation and search for valleys (10 atoms, 12 bands, 97 irreducible k-points): 6 s on 4 vCPUs (AMD EPYC).", "Together these used 32 vCPU-minutes."]}}